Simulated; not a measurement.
{"formula": "Y3AgGa3Ge2", "space_group": "P-62m", "property": "relaxed structure and formation energy", "method": {"name": "r²SCAN", "program": "dft", "known_error": "On alloys and other crystals with few anions or none in our tests, it missed measured formation enthalpies by 0.05 eV per atom and volumes by 1.5% on average. Its competing phases and elements may have used any of our builds. Put on one zero, their energies agreed within 0.13 meV per atom in nine of ten, but about one magnetic run in fifty ended in another state."}, "notes": ["A learned potential took the relaxation's first steps, and DFT finished it. No distortion of lower symmetry was looked for, except any that an order of spins or orbitals brings, so the crystal may be unstable against one.", "The hull is built from a list of measured and predicted phases of these elements, in the same method. Most of those were relaxed by a learned potential and then loosely by DFT, which in a few left the potential's cell as it was.", "In our tests the cohesive energies of 22 transition metals missed by 0.4 eV per atom on average, and a compound carries its elements' errors in proportion.", "The states at the Fermi level are averaged over about 0.1 eV.", "The formation energy is relative to hcp Y (ferromagnetic in r²SCAN, unlike the real metal; the moments lower that metal by about 40 meV per Y atom), fcc Ag, α-Ga and diamond Ge.", "Our list of phases has no other structure of this formula, so none was compared."], "structure": {"cell": {"a": 7.078, "c": 4.234}, "sites": [["Y", "3f", 0.4108, 0, 0], ["Ag", "1a", 0, 0, 0], ["Ga", "3g", 0.7559, 0, 0.5], ["Ge", "2d", "1/3", "2/3", 0.5]], "relaxed_in": "r²SCAN", "before_relaxation": {"source": "a calculated one from the Alexandria database", "space_group": "P-62m", "cell": {"a": 7.146, "c": 4.245}, "sites": [["Y", "3f", 0.4111, 0, 0], ["Ag", "1a", 0, 0, 0], ["Ga", "3g", 0.7544, 0, 0.5], ["Ge", "2d", "1/3", "2/3", 0.5]]}}, "values": {"formation_energy_eV_per_atom": -0.665, "energy_above_hull_meV_per_atom": 80, "cohesive_energy_eV_per_atom": 4.17, "band_gap_eV": 0.0, "states_at_fermi_level_per_eV_per_atom": 0.38, "unenhanced_sommerfeld_coefficient_mJ_per_K2_per_mol_of_atoms": 0.89, "density_g_per_cm3": 6.59, "volume_Å3_per_atom": 20.41, "magnetic_order": "none", "dimensions_of_bonding": 3, "is_polar": false, "nearest_neighbours_Å": {"Ag–Ga": 2.73, "Ga–Ge": 2.73, "Y–Ag": 2.91}, "neighbours": {"Y": "1 Ag at 2.91 Å, 4 Ge at 3.01 Å and 6 Ga (2 at 3.23 and 4 at 3.30 Å)", "Ag": "6 Ga at 2.73 Å and 3 Y at 2.91 Å", "Ga": "2 Ge at 2.73 Å, 2 Ag at 2.73 Å, 2 Ga at 2.99 Å and 6 Y (2 at 3.23 and 4 at 3.30 Å)", "Ge": "3 Ga at 2.73 Å and 6 Y at 3.01 Å"}, "shortest_distances_of_other_pairs_Å": {"Y–Y": 3.7}, "lowest_mixture_of_other_formulas": [{"formula": "Y2Ga3Ge", "space_group": "Pmm2", "share_of_atoms": 0.667, "formation_energy_eV_per_atom": -0.758, "structure_is_from": "Alexandria"}, {"formula": "YAgGe", "space_group": "P-62m", "share_of_atoms": 0.333, "formation_energy_eV_per_atom": -0.72, "structure_is_from": "the Materials Project"}], "energy_above_that_mixture_meV_per_atom": 80}, "notes_on_the_results": {"notes": ["No lower state came from starting with parallel or opposed spins."]}, "run_times": {"relaxation_and_ground_state": ["The learned potential PET-MAD, first guess at the structure, which DFT may not use (9 atoms): 15 s on 4 vCPUs (AMD EPYC).", "r²SCAN single point, 11 runs: from 11 s (9 atoms, 225 k-points, light settings) to 30 s (18 atoms, 5×5×5 k-mesh, spin-polarised, light settings) on 4 vCPUs (AMD EPYC), summing to 3.2 min.", "r²SCAN single point, 3 runs (18 atoms, spin-polarised, light settings): from 23 s to 28 s (both of those: 180 k-points) on 16 vCPUs (AMD EPYC), summing to 77 s.", "r²SCAN relaxation (9 atoms, 243 k-points, 5 steps): 19 s on 4 vCPUs (AMD EPYC).", "r²SCAN single point with band energies (9 atoms, 324 k-points, bands at 134 k-points): 11 s on 16 vCPUs (AMD EPYC).", "Together these used 39 vCPU-minutes."]}}